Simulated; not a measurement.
{"formula": "SrYNi2Ge4", "space_group": "Amm2", "property": "Bader charges", "method": {"name": "r²SCAN, with Bader's analysis of the density", "program": "our DFT code", "known_error": "In our tests on over 100 crystals, our DFT code's and VASP's mean charges of an element differed by 0.01 e in the median, and by about 0.3 e at most, in perchlorates, where our DFT code's match a calculation with all the electrons."}, "notes": ["Sites are numbered by element in the order of the structure's list, and are given only where an element's atoms differ by 0.05 e or more.", "A Bader charge is not an oxidation state: in a salt it's usually smaller, and in an alloy it also counts how the atoms share the space.", "Our own script averages the atoms' charges, and gives any maximum of the density on a bond between two like atoms of a non-metal or metalloid to those atoms.", "Electrons between the atoms, as in an electride, count as an atom's unless the density has a maximum there."], "structure": {"cell": {"a": 4.129, "b": 4.238, "c": 16.995}, "sites": [["Sr", "2a", 0, 0, 0], ["Y", "2b", 0.5, 0, 0.2183], ["Ni", "2a", 0, 0, 0.7855], ["Ni", "2b", 0.5, 0, 0.4238], ["Ge", "2a", 0, 0, 0.3549], ["Ge", "2a", 0, 0, 0.6518], ["Ge", "2b", 0.5, 0, 0.566], ["Ge", "2b", 0.5, 0, 0.8545]], "relaxed_in": "r²SCAN", "starting_structure": "a calculated one from the Open Quantum Materials Database"}, "values": {"mean_charges_e": {"Sr": 1.34, "Y": 1.72, "Ni": -0.51, "Ge": -0.51}, "charges_of_unlike_sites_e": {"Ni1": -0.58, "Ni2": -0.44, "Ge1": -0.26, "Ge2": -0.77, "Ge3": -0.76, "Ge4": -0.26}, "mean_basin_volumes_Å3": {"Sr": 17.4, "Y": 16.1, "Ni": 15.0, "Ge": 21.3}}, "ground_state": {"method": "r²SCAN", "program": "our DFT code", "energy_above_hull_meV_per_atom": 20, "magnetic_order": "none"}, "run_times": {"this_property": ["Our DFT code, r²SCAN single point with Bader charges (8 atoms, 576 k-points): 37 s on 4 vCPUs (AMD EPYC)."]}}